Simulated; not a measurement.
{"formula": "C16H24AgKN4O12", "space_group": "I4/m", "property": "spin–orbit splittings at the band edges", "method": {"name": "r²SCAN with spin–orbit coupling", "program": "dft", "known_error": "In our tests on 11 semiconductors with no atom heavier than tellurium, r²SCAN's split-off energies were typically 5% under the measured ones (in Carrier and Wei, arXiv:cond-mat/0403409), while its gaps are usually too narrow, and its spin splittings have had only one test against measurement (Sakano et al., arXiv:1205.3005)."}, "notes": ["The bands, and so the gap, were made self-consistent with spin–orbit coupling, with no atom moved.", "The crystal has an inversion, which with time reversal keeps every level twofold, so no band's spins are split.", "Coordinates of k are in the reciprocal axes of the conventional cell.", "The remaining notes are on the crystal's structure and ground state.", "r²SCAN+rVV10 puts Cu's and Ag's filled d levels too high, so such a compound's gap is typically 0.6 to 1.1 eV too narrow, and can close."], "values": {"r²SCAN_gap_without_the_coupling_eV": 2.21, "r²SCAN_gap_with_the_coupling_eV": 2.22, "valence_top_at": "zone-boundary point k = (1, 0, 0)", "conduction_bottom_at": "zone-boundary point k = (1, 0, 0)", "valence_spin_splitting_meV": 0, "valence_spin_splitting_coefficient_α_eV_Å": 0, "conduction_spin_splitting_meV": 0, "conduction_spin_splitting_coefficient_α_eV_Å": 0}, "structure": {"cell": {"a": 11.242, "c": 8.331}, "sites": [["K", "2a", 0, 0, 0], ["Ag", "2b", 0, 0, 0.5], ["C", "16i", 0.0877, 0.2288, 0.3638], ["C", "16i", 0.1335, 0.3506, 0.4085], ["O", "8h", 0.1445, 0.3568, 0], ["O", "16i", 0.0735, 0.1898, 0.2275], ["N", "8h", 0.3337, 0.5641, 0], ["H", "16i", 0.0737, 0.4175, 0.3586], ["H", "16i", 0.1211, 0.3064, 0.0898], ["H", "16i", 0.1362, 0.7213, 0.1446]], "relaxed_in": "r²SCAN+rVV10", "starting_structure": "a measured one from the Crystallography Open Database"}, "ground_state": {"method": "r²SCAN+rVV10", "program": "dft", "energy_above_hull_meV_per_atom": 162, "magnetic_order": "none"}, "notes_on_the_results": {"notes": ["Without the coupling, neither edge is a threefold level that lies clear of the other bands, so no split-off energy is given.", "The remaining notes are on the crystal's structure and ground state.", "Its volume ends 6% smaller than in the measured structure from which it began. The calculation leaves out thermal and zero-point expansion."]}, "run_times": {"this_property": ["r²SCAN single point, 2 runs (58 atoms): 7 s (3×3×3 k-mesh) and 15 s (96 k-points) on 16 vCPUs (AMD EPYC).", "r²SCAN single point with band energies, 2 runs (58 atoms, 3×3×3 k-mesh): 8 s (bands at 3 k-points) and 10 s (bands at 27 k-points) on 16 vCPUs (AMD EPYC).", "r²SCAN+SOC single point with band energies (58 atoms, 3×3×3 k-mesh, with a search for the band edges over many further k-points): 20 s on 16 vCPUs (AMD EPYC).", "Together these used 16 vCPU-minutes."]}}